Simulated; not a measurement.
{"reaction": "Ru(CO)4(PMe3) → Ru(CO)4 + PMe3", "what": "Loss of PMe3 from tetracarbonyl(trimethylphosphine)ruthenium as a neutral molecule, in the gas", "ligands": {"CO": "carbonyl", "PMe3": "trimethylphosphine"}, "about": "Each species is calculated as one uncharged molecule in vacuum, in its lowest form found, whatever its form in a real solid, liquid or vapour. Molecules are chosen to fill series, and some have never been made.", "series": ["Loss of L from Ru(CO)4L as a neutral molecule, in the gas"], "method": {"program": "The DFT code, in Gaussian basis sets, with all electrons and scalar relativity (X2C).", "structures": "Shapes, conformers and spins were searched with the learned potential OrbMol-v2. The lowest few of each spin were then relaxed in PBE0-D3(BJ), which also gave the harmonic vibrations. That used x2c-TZVPPall on C and H, and the energies' basis on other atoms.", "energies": "Single points on those structures, each with a search for lower electronic states, in x2c-TZVPPall (quadruple zeta from K on) with added diffuse functions, and with no counterpoise correction. Open shells are unrestricted, and so is a singlet where that lowers it. Each species has the spin that is lowest in ωB97M-V, which is the main method. ωB97M(2) is a double hybrid. Its second-order term can fail badly for a partly filled d shell, above all in the first row.", "CCSD(T)": "On restricted Hartree–Fock orbitals, in x2c-TZVPPall, plus MP2's change on going to x2c-QZVPPall with added diffuse functions. Hf to Hg instead have cc-pwCVTZ-PP and cc-pwCVQZ-PP, with core potentials. The valence is correlated, with any shells just under it, and the rest is frozen. It isn't extrapolated to a complete basis.", "thermal_terms": "An ideal gas at 1 bar, of rigid rotors with PBE0-D3(BJ)'s unscaled harmonic vibrations. The entropy of modes under about 100 cm⁻¹ is damped by Grimme's formula. Only one conformer counts, so entropies and free energies of floppy molecules are rough. All the methods share these terms, and the spin–orbit shift.", "charges_and_bond_orders": "Intrinsic charges and spin populations come from the DFT code's own form of intrinsic atomic orbitals, and bond orders are Wiberg–Mayer indices in similar orbitals.", "spin_orbit_coupling": "Its shift is that of self-consistent two-component PBE0, in a triple-zeta basis with spin–orbit core potentials on heavy atoms. A light degenerate radical has its first-order lowering instead, and a free F, Cl or Br atom has its hydride's shift plus that lowering (an atom's from the DFT code's built-in PBE atom)."}, "check_against_measurements": "On 25 measured binding enthalpies of neutral ligands (mostly CO on transition metals, and amines and ethers on group 13), ωB97M-V is off by a mean of 13 kJ/mol (12%), and misses the marks that were set beforehand. Its changes between like molecules are 52% off, and 23 of the 27 clear ones have the right sign. The other methods' mean errors are PBE0-D3(BJ) 14% (a miss), r²SCAN-D4 17% (a miss), ωB97M(2) 27% (a miss), CCSD(T) 9.9% on 18. CCSD(T)'s leaves out 2 cases with a free Cu atom or opposed spins, withheld by a rule made after this check showed that such values can be far off.", "check_of_the_search": "Of 139 random reactions that were searched again, with 2.5 times the effort and other random starts, 0 of 263 species and 2 of 32 saddles came out over 4 kJ/mol lower. The largest fall in a barrier was 41 kJ/mol (13%). The reaction enthalpies moved by a mean of 0.1 kJ/mol (0.04%). That leaves out 1 whose repeat hadn't ended.", "products_less_reactants": {"enthalpy_at_298_K_kJ_per_mol": {"ωB97M-V": 183.2, "PBE0-D3(BJ)": 195.6, "r²SCAN-D4": 193.8, "ωB97M(2)": 200.7, "CCSD(T)": 187.0}, "agreement": "The 5 values agree on its sign. They span 18 kJ/mol, or 10% of ωB97M-V's.", "its_parts_kJ_per_mol": {"ωB97M-V electronic energy": 190.6, "spin–orbit shift": 0.0, "PBE0-D3(BJ) zero-point energy": -7.3, "heating to 298 K": -0.1}, "PBE0-D3(BJ)_entropy_at_298_K_J_per_mol_K": 185, "ωB97M-V_Gibbs_energy_at_1_bar_kJ_per_mol": {"298 K": 128, "500 K": 89, "700 K": 50}, "D3(BJ)_dispersion's_part_of_PBE0's_value_kJ_per_mol": 30.5}, "the_broken_bond_in_PBE0-D3(BJ)": {"ligand": "PMe3", "distances_Å": {"Ru–P": 2.353}, "bond_order": 0.51, "relaxed_force_constant_N_per_m": 176, "ligand's_intrinsic_charge_e": 0.39, "ligand's_Bader_charge_e": 0.34, "electronic_energy_to_part_the_unrelaxed_fragments_kJ_per_mol": 293, "their_relaxation_afterwards_kJ_per_mol": {"the rest": -82, "the ligand": -8}}, "ceilings_on_the_rate": {"method": "A rough ceiling, as no path was searched: the equilibrium constant, times the rate at which the two products would rejoin if every collision of hard spheres 5 Å across did so, and at most kT/h. A barrier to rejoining, a change of spin or the need to line up makes the real rate lower, perhaps by powers of ten. It's the forward rate alone, in the high-pressure limit, so a small molecule at a reactor's pressure can be far slower, and a surface far faster. The rates aren't checked against measurements, and an error of 10 kJ/mol changes one 8-fold at 300 °C. The methods share their entropies, whose error can be tenfold too, and isn't in the spread.", "200 °C": {"log10_of_the_rate_per_s": {"ωB97M-V": -0.7, "PBE0-D3(BJ)": -2.0, "r²SCAN-D4": -1.8, "ωB97M(2)": -2.6, "CCSD(T)": -1.1}, "spread_across_methods_in_powers_of_ten": 1.9, "in_ωB97M-V": {"set_by": "the products' parting", "ΔH_kJ_per_mol": 181, "log10_of_the_prefactor_of_exp(−ΔH/RT)_per_s": 19.3}}, "300 °C": {"log10_of_the_rate_per_s": {"ωB97M-V": 2.9, "PBE0-D3(BJ)": 1.7, "r²SCAN-D4": 1.9, "ωB97M(2)": 1.3, "CCSD(T)": 2.5}, "spread_across_methods_in_powers_of_ten": 1.6, "in_ωB97M-V": {"set_by": "the products' parting", "ΔH_kJ_per_mol": 179, "log10_of_the_prefactor_of_exp(−ΔH/RT)_per_s": 19.2}}, "400 °C": {"log10_of_the_rate_per_s": {"ωB97M-V": 5.3, "PBE0-D3(BJ)": 4.4, "r²SCAN-D4": 4.5, "ωB97M(2)": 4.0, "CCSD(T)": 5.0}, "spread_across_methods_in_powers_of_ten": 1.4, "in_ωB97M-V": {"set_by": "the products' parting", "ΔH_kJ_per_mol": 178, "log10_of_the_prefactor_of_exp(−ΔH/RT)_per_s": 19.2}}}, "species": [{"species": "Ru(CO)4(PMe3)", "name": "tetracarbonyl(trimethylphosphine)ruthenium", "formula": "C7H9O4PRu", "spin": "singlet", "spins_tried": ["singlet", "triplet"], "starts_relaxed": {"by the learned potential": 30, "by DFT, until clearly higher": 6}, "in_PBE0-D3(BJ)": {"bonds_to_the_centre": [{"ligand": "CO", "count": 4, "distances_Å": {"Ru–C": 1.921}, "bond_order": 0.84, "relaxed_force_constant_N_per_m": 256, "ligand's_intrinsic_charge_e": -0.24}, {"ligand": "PMe3", "count": 1, "distances_Å": {"Ru–P": 2.353}, "bond_order": 0.51, "relaxed_force_constant_N_per_m": 176, "ligand's_intrinsic_charge_e": 0.39}], "angles_degrees": {"C–Ru–C": [92, 93, 120], "C–Ru–P": [87, 88, 180]}, "centre's_charge_e": {"intrinsic": 0.43, "Bader": 0.59}, "dipole_moment_D": 5.46, "highest_filled_level_eV": -6.27, "orbital_gap_eV": 5.54, "zero_point_energy_kJ_per_mol": 388.9, "entropy_at_298_K_J_per_mol_K": 539, "strongest_harmonic_infrared_bands_[cm⁻¹,km/mol]": [[584, 317], [974, 154], [2044, 2643], [2083, 298], [2156, 561]], "atoms_Å": "Ru 0.000 0.000 0.000; C -1.794 -0.185 0.662; O -2.871 -0.316 1.030; C 0.397 1.335 -1.324; O 0.625 2.109 -2.137; C 0.502 1.161 1.446; O 0.800 1.847 2.303; C 1.333 -1.302 0.469; O 2.118 -2.098 0.721; C -1.177 -3.073 -1.263; P -0.618 -1.422 -1.769; C 0.701 -1.769 -2.967; C -1.979 -0.811 -2.802; H -2.039 -2.972 -0.604; H -0.380 -3.566 -0.707; H -1.447 -3.679 -2.129; H 0.349 -2.432 -3.759; H 1.045 -0.831 -3.402; H 1.541 -2.232 -2.450; H -1.697 0.149 -3.234; H -2.214 -1.517 -3.601; H -2.860 -0.658 -2.179"}}, {"species": "Ru(CO)4", "name": "tetracarbonylruthenium", "formula": "C4O4Ru", "spin": "singlet", "spins_tried": ["singlet", "triplet"], "starts_relaxed": {"by the learned potential": 22, "by DFT, until clearly higher": 2}, "in_PBE0-D3(BJ)": {"bonds_to_the_centre": [{"ligand": "CO", "count": 2, "distances_Å": {"Ru–C": 1.939}, "bond_order": 0.83, "relaxed_force_constant_N_per_m": 220, "ligand's_intrinsic_charge_e": -0.02}, {"ligand": "CO", "count": 2, "distances_Å": {"Ru–C": 1.909}, "bond_order": 0.94, "relaxed_force_constant_N_per_m": 242, "ligand's_intrinsic_charge_e": -0.09}], "angles_degrees": {"C–Ru–C": [92, 141, 168]}, "centre's_charge_e": {"intrinsic": 0.21, "Bader": 0.61}, "dipole_moment_D": 0.98, "highest_filled_level_eV": -6.85, "orbital_gap_eV": 3.72, "zero_point_energy_kJ_per_mol": 86.2, "entropy_at_298_K_J_per_mol_K": 409, "strongest_harmonic_infrared_bands_[cm⁻¹,km/mol]": [[395, 57], [592, 73], [613, 57], [2081, 1860], [2114, 2172]], "atoms_Å": "Ru 0.000 0.000 0.000; C -1.089 0.712 1.438; O -1.777 1.059 2.270; C 1.419 -0.431 1.202; O 2.346 -0.505 1.862; C -0.561 1.379 -1.195; O -0.722 2.298 -1.850; C 0.827 -1.002 -1.440; O 1.247 -1.646 -2.273"}}, {"species": "PMe3", "name": "trimethylphosphine", "formula": "C3H9P", "smiles": "CP(C)C", "spin": "singlet"}], "run_times": ["search over shapes, conformers and spins, with the learned potential OrbMol-v2, 3 runs (9 to 22 atoms): 17 to 152 s each on 4 vCPUs (AMD EPYC).", "PBE0-D3(BJ) relaxations and vibrations, in the DFT code (22 atoms): 664 s on 16 vCPUs (AMD EPYC).", "single points in four functionals, with PBE0's charges and bond orders, in the DFT code (22 atoms): 134 s on 16 vCPUs (AMD EPYC).", "PBE0-D3(BJ) relaxations and vibrations, in the DFT code, 2 runs (9 to 13 atoms): 23 to 430 s each on 4 vCPUs (AMD EPYC).", "single points in four functionals, with PBE0's charges and bond orders, in the DFT code, 3 runs (9 to 13 atoms): 56 to 379 s each on 4 vCPUs (AMD EPYC, Intel Xeon).", "PBE0-D3(BJ) relaxation along soft imaginary modes, and vibrations, in the DFT code (9 atoms): 1,158 s on 4 vCPUs (Intel Xeon).", "PBE0 single points without and with spin–orbit coupling, in the DFT code (22 atoms): 35 s on 8 vCPUs (AMD EPYC).", "CCSD(T) in a triple-zeta basis, and MP2 in a quadruple-zeta one, in the DFT code (22 atoms): 49 s on one H200.", "PBE0 single points without and with spin–orbit coupling, in the DFT code, 2 runs (9 to 13 atoms): 5 to 28 s each on 4 vCPUs (AMD EPYC, Intel Xeon).", "CCSD(T) in a triple-zeta basis, and MP2 in a quadruple-zeta one, in the DFT code, 2 runs (9 to 13 atoms): 18 to 117 s each on 16 vCPUs (AMD EPYC).", "PBE0-D3(BJ) single points of the two unrelaxed fragments, in the DFT code (9 atoms): 21 s on 8 vCPUs (AMD EPYC)."]}